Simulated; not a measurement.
{"step": "SiClOCH(CH2N(CH3)2)(CH3)* → SiOCH(CH2N(CH3)2)(CH3)* + Cl*", "face": "NiSi(111)", "about": "Part of a network of reactions for the thermal atomic layer deposition of NiSi on itself. The slab was cut from the crystal at rev-vdW-DF2's lattice (a = 5.156, b = 3.364, c = 5.600 Å), and is 8.2 Å thick, with its lowest 57% of atoms held and Ni and Si outermost. In rev-vdW-DF2 it had the lowest surface energy, by only 1 to 3%, of 39 endings of 9 low-index faces that aren't polar, each in its smallest cell, at chemical potentials midway between those of the film's equilibria with its two neighbouring solids. In rev-vdW-DF2's tests of this slab with Cl, CO and an adatom, a finer k-mesh than the energies' moved an energy of adsorption by up to 0.01 eV (0.8%), a wider cell (where the site was the same) by 0.009 eV (0.7%), and more held layers by 0.03 eV (2.3%), where the percentages are of those energies' mean size.", "method": "Plane-wave PAW DFT in our DFT code. rev-vdW-DF2 made the structures and vibrations, from starts that learned potentials proposed, and r²SCAN+rVV10, optB88-vdW and RPBE are single points on those structures. optB88-vdW is close kin to rev-vdW-DF2, so their agreement shows little, and RPBE has no dispersion, so it binds large fragments too weakly. A star marks what is adsorbed. Each fragment is alone in its cell on a clean face, where a film that grows is crowded and rough. Energies are electronic, with no zero-point energy unless they say so. The slab is Ni42Si48, with its lowest 51 atoms held, in a cell of 1.16 nm² by 27.5 Å, with a dipole correction. Its k-mesh is 2×2 shifted for structures and 3×3 shifted for energies, which are extrapolated from a Gaussian smearing of 0.2 eV. Each energy had a search for lower electronic states. rev-vdW-DF2's also tested for a magnet, and the other methods have spin only where it found one. Wavenumbers are with the slab held still, so by the reduced mass the stretch of a bond to one of its atoms is too low, by up to about half where that atom is much the lighter. Reactants and products are each at their lowest found, and apart, from runs that aren't among those timed here. Atoms count as bonded within 1.22 times the sum of their covalent radii plus 0.1 Å, and hollows of different stacking aren't told apart.", "search": "The learned potential PET-MAD began 18 scans and 40 guesses with the bonds half made, and refined the lowest, which it also tried at 24 other places. Another learned potential climbed from 32 copies of the lowest tops. DFT tried 2 of the lowest paths, and a lower one may exist. Moves between sites and conformers are taken to be faster than the step. One calculator jumped between all these structures, which is the likely cause of any warning on its trajectory's energy.", "known_errors": ["Against 15 barriers of small molecules on Ru, Rh, Ir and NiAl, derived from measurements (three are those of functionals that match molecular beams, one of them RPBE), the mean absolute error was 0.41 eV (46% of the mean size) in rev-vdW-DF2, 0.50 (55%) in r²SCAN+rVV10, 0.35 (39%) in optB88-vdW and 0.16 (18%) in RPBE. On average rev-vdW-DF2 put the 7 from the gas 0.56 eV (77%) too low, the 5 splittings on the surface 0.29 eV (31%) too low and the 3 recombinations 0.28 eV (22%) too high. In rev-vdW-DF2, 29 differences between them of over 0.2 eV (0.87 on average) were 58% off, and 86% had the right sign. So rev-vdW-DF2 missed our pass mark (0.2 eV and 25%, with differences under 50% off and 85% right in sign). RPBE met it. Trends between faces are barely tested. No measured case had a halogen, a precursor or a large ligand, or was on Mo or a silicide.", "A random 162 steps were searched again on PET-MAD alone, about three times as hard and from another seed. In rev-vdW-DF2 its top was over 0.1 eV lower (about 14% of a typical barrier) in 24, and that much higher in 11. Only 10 of the lower ones were converged saddles that lead to the products, and those were at most 0.5 eV lower.", "As a test of the program alone, VASP made r²SCAN+rVV10 single points on the same structures for 1099 steps of smaller fragments without spin. Its barriers differed from our DFT code's by a mean 0.004 eV (0.6% of their mean size), and by at most 0.03."], "outcome": "The top is a saddle that was converged on DFT's forces, with a negative curvature along its mode. DFT relaxations from its two sides gave the structures before and after it. Those could stop at 0.05 eV/Å, so either may be a shelf and no true minimum.", "top_above_the_reactants_eV": {"rev-vdW-DF2": 0.46, "r²SCAN+rVV10": 0.42, "optB88-vdW": 0.53, "RPBE": 0.55, "range": "0.13 eV, 27% of their mean size (0.11 eV without RPBE)"}, "reaction_energy_eV": {"rev-vdW-DF2": -0.72, "r²SCAN+rVV10": -0.92, "optB88-vdW": -0.6, "RPBE": -0.77, "range": "0.32 eV, 43% of their mean size (0.32 eV without RPBE)", "signs": "agree"}, "rates": {"about": "By transition-state theory, at kT/h over the highest in free energy of the top and the two sides, with no tunnelling, diffusion or count of equivalent paths. Where two fragments meet, a constant is per site, and is to be multiplied by both coverages. The adsorbate's atoms vibrate harmonically on a rigid slab, with imaginary modes and those under 50 cm⁻¹ raised to that, which understates the entropy of what is loosely bound.", "°C": [200, 300, 400], "forward": {"rev-vdW-DF2_zero_point_change_to_the_top_eV": -0.02, "rev-vdW-DF2_prefactor_over_the_top_at_300_°C_per_s": "4.1e+12", "log10_rate_constant_per_s": {"rev-vdW-DF2": [7.9, 8.7, 9.3], "r²SCAN+rVV10": [8.3, 9.1, 9.6], "optB88-vdW": [7.1, 8.1, 8.8], "RPBE": [6.9, 8.0, 8.7], "range": [1.4, 1.1, 0.9], "range_without_RPBE": [1.2, 1.0, 0.8]}}, "backward": {"rev-vdW-DF2_zero_point_change_to_the_top_eV": -0.01, "rev-vdW-DF2_prefactor_over_the_top_at_300_°C_per_s": "4.8e+12", "log10_rate_constant_per_s": {"rev-vdW-DF2": [0.2, 2.4, 4.0], "r²SCAN+rVV10": [-1.5, 1.0, 2.7], "optB88-vdW": [0.8, 2.9, 4.3], "RPBE": [-1.3, 1.2, 2.9], "range": [2.3, 1.9, 1.6], "range_without_RPBE": [2.3, 1.9, 1.6]}}}, "in_rev-vdW-DF2": {"apart": {"SiClOCH(CH2N(CH3)2)(CH3)*": "N to 1 Si; Si to 2 Si", "SiOCH(CH2N(CH3)2)(CH3)*": "N to 1 Si; Si to 2 Ni and 3 Si", "Cl*": "Cl to 1 Si"}, "along_the_path": {"before": {"eV_against_the_top_on_the_structures_mesh": -0.1, "parting_Si20–Cl21_Å": 2.12, "bonded": "N to 1 Si; Si to 2 Si"}, "top": {"eV_against_the_top_on_the_structures_mesh": 0.0, "parting_Si20–Cl21_Å": 2.41, "bonded": "N to 1 Si; Si to 2 Si; Cl to 1 Si"}, "after": {"eV_against_the_top_on_the_structures_mesh": -0.79, "parting_Si20–Cl21_Å": 4.07, "bonded": "N to 1 Si; Si to 1 Ni and 3 Si; Cl to 1 Si"}}, "at_the_top": {"bonds_to_the_slab_Å": {"N10–Si(s)": [2.13], "Si20–Si(s)": [2.29, 2.31], "Cl21–Si(s)": [2.4]}, "own_bonds_Å": {"C1–C5": 1.52, "C5–C7": 1.54, "C7–N10": 1.51, "N10–C11": 1.49, "N10–C15": 1.49, "C5–O19": 1.45, "O19–Si20": 1.65, "Si20–Cl21": 2.41}, "bader_charge_e": -0.59, "bader_charges_e": {"C1": 0.03, "C5": 0.46, "C7": 0.26, "N10": -1.07, "C11": 0.27, "C15": 0.27, "O19": -1.34, "Si20": 0.92, "Cl21": -0.68}, "work_function_eV": {"clean": 4.92, "with_it": 3.62}, "largest_move_of_a_slab_atom_Å": 0.54, "wavenumbers_cm-1": "51i 59 77 86 89 112 133 158 179 215 217 238 250 274 295 328 339 355 368 433 442 481 505 751 808 872 888 952 964 996 1024 1077 1091 1113 1139 1170 1208 1262 1304 1331 1358 1368 1387 1408 1419 1426 1430 1434 1438 1445 1452 2836 2915 2922 2926 2950 2984 3003 3004 3019 3024 3027 3029", "structure_Å": "C1 0.00 0.00 3.97; H2 -1.04 0.32 4.14; H3 0.36 -0.52 4.88; H4 0.61 0.90 3.82; C5 0.11 -0.91 2.76; H6 -0.20 -0.36 1.85; C7 -0.71 -2.20 2.85; H8 -0.14 -3.03 2.40; H9 -0.90 -2.46 3.91; N10 -2.05 -2.20 2.16; C11 -2.87 -1.01 2.52; H12 -3.85 -1.10 2.04; H13 -2.99 -0.97 3.61; H14 -2.39 -0.09 2.16; C15 -2.78 -3.41 2.64; H16 -2.20 -4.31 2.38; H17 -3.76 -3.47 2.16; H18 -2.90 -3.34 3.73; O19 1.50 -1.29 2.63; Si20 2.38 -0.95 1.27; Cl21 4.11 0.47 2.14; Si(s) -1.80 -2.34 0.05; Si(s) 1.79 0.42 -0.46; Si(s) 3.60 -2.23 -0.22; Si(s) 5.07 0.72 -0.05"}}, "run_times": ["a search for a fragment's poses with the learned potential PET-MAD (111 atoms): 900 s on 16 vCPUs (AMD EPYC).", "a search for a step's saddles with the learned potential PET-MAD (111 atoms): 802 s on 16 vCPUs (Intel Xeon).", "rev-vdW-DF2 search for a saddle and its ends in our DFT code, with the learned potential PET-MAD choosing the steps (111 atoms): 849 s on 16 vCPUs (Intel Xeon).", "rev-vdW-DF2 relaxation of a slab in our DFT code (90 atoms): 40 s on 16 vCPUs (AMD EPYC).", "rev-vdW-DF2 single point on a slab in our DFT code, with a search for lower electronic states, 3 runs (90 to 111 atoms): 25 to 963 s each on 16 vCPUs (AMD EPYC, Intel Xeon).", "r²SCAN+rVV10 single point on a slab in our DFT code, with a search for lower electronic states, 2 runs (90 to 111 atoms): 171 to 467 s each on 16 vCPUs (AMD EPYC, Intel Xeon).", "optB88-vdW single point on a slab in our DFT code, with a search for lower electronic states, 2 runs (90 to 111 atoms): 38 to 237 s each on 16 vCPUs (AMD EPYC, Intel Xeon).", "RPBE single point on a slab in our DFT code, with a search for lower electronic states, 2 runs (90 to 111 atoms): 40 to 219 s each on 16 vCPUs (AMD EPYC, Intel Xeon).", "searches for saddles and their ends with a learned potential, and not DFT (111 atoms): 51 s on one shared H100.", "rev-vdW-DF2 force constants of an adsorbate by finite differences in our DFT code, 4 runs (111 atoms): 457 to 2,731 s each on 16 vCPUs (AMD EPYC, Intel Xeon)."]}